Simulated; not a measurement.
{"formula": "Nb5Ge3", "space_group": "I4/mcm", "property": "vacancy", "of": {"defect": "Ge vacancy", "site": ["Ge", "8h", 0.3656, 0.8656, 0], "charge": 0}, "method": {"name": "r²SCAN supercell, relaxed in a fixed cell", "program": "dft", "known_error": "In 25 pure metals the vacancy's energy was 0.3 eV from the measured one on average and up to 1.1 eV off; no alloy or metallic compound was checked, and of magnetic compounds only two oxides, whose O vacancies were 0.3 and 0.9 eV too high."}, "notes": ["It is in a supercell of 64 atoms that repeats every 9.5 Å.", "In the compound the chemical potential of Ge is at most its element's, and wherever it is lower, the vacancy costs less by as much.", "An element's sites are numbered in the order in which the structure lists them."], "values": {"formation_energy_with_its_atom_put_in_its_element_eV": 2.31, "the_same_with_no_atom_moved_eV": 2.62, "element_as": "Ge (space group Fd-3m)", "change_of_net_moment_muB": 0.0}, "structure": {"cell": {"a": 6.685, "c": 12.03}, "sites": [["Nb", "4c", 0, 0, 0], ["Nb", "16l", 0.1633, 0.6633, 0.1521], ["Ge", "4a", 0, 0, 0.25], ["Ge", "8h", 0.3656, 0.8656, 0]], "relaxed_in": "r²SCAN", "starting_structure": "a calculated one from the Materials Project"}, "ground_state": {"method": "r²SCAN", "program": "dft", "energy_above_hull_meV_per_atom": 0, "magnetic_order": "none"}, "notes_on_the_results": {"notes": ["Of the sites that DFT relaxed, the cheapest is Ge2.", "Relaxing moves the nearest atoms: 1 Ge by 0.18 Å inwards; 8 Nb by 0.05 Å inwards on average.", "A learned potential (PET-OMat) gave DFT its first guess, and found no other low minimum by pushing the atoms around this vacancy. A further site was relaxed only with that potential, which puts Ge1 higher, though it can misrank them."]}, "run_times": {"this_property": ["The learned potential PET-OMat, relaxations of a supercell with a vacancy (63 atoms, 2 defect positions): 26 s on 16 vCPUs (Intel Xeon).", "r²SCAN relaxation in a fixed cell, 2 runs (3×3×3 k-mesh): 4.3 min (63 atoms, 4 steps) and 5.0 min (64 atoms, 3 steps) on 16 vCPUs (AMD EPYC).", "r²SCAN single point, 5 runs: from 6 s (16 atoms, 600 k-points) to 6.7 min (63 atoms, 150 k-points) on 16 vCPUs (AMD EPYC), summing to 16 min.", "r²SCAN single point (16 atoms, 108 k-points): 8 s on 4 vCPUs (AMD EPYC).", "Together these used 6.9 vCPU-hours.", "Its runs, timed or not, include those on the perfect crystal, but not any shared ones behind its element's energy."]}}